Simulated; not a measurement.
{"formula": "Ba2AgCo3F12", "space_group": "C2/m", "property": "magnetic ordering temperature, exchange couplings and magnons", "method": {"name": "r²SCAN+U (U = 2.3 eV on Co) fit to collinear orders' energies, with a classical Monte Carlo", "program": "The DFT code and UppASD 6.0.2", "known_error": "On oxides and fluorides with a U it was mostly too low, and came within a quarter of the measured ordering temperature for 7 of 9 in our first test but only 1 of 11 in a second, where it gave 0.1 to 2 times the measured one, and it was far too high for a ferromagnetic iodide."}, "notes": ["These values belong to the calculated collinear order, which may well not be the real one, and another order would have others.", "The couplings are from the energies of collinear orders, with the relaxed crystal held. 15 runs were made, in cells of up to 36 atoms. The k-meshes have 36 to 72 points.", "In a ferrimagnet the Curie–Weiss temperature describes only the susceptibility far above the transition, and says little about the transition itself.", "The Curie–Weiss temperature is much rougher than an ordering temperature, and can have the wrong sign where couplings compete.", "A coupling's neighbours are the number of such pairs that an atom of its first site has, on average.", "With a U the couplings and magnons may still be too strong. Classical spins order too low, which can hide that in the temperature.", "An element's sites are numbered as they come in the structure.", "The remaining notes are on the crystal's structure and ground state.", "In our tests on five chlorides and bromides, the gap in r²SCAN with a U was up to 1.5 eV too narrow. We have tested no fluoride, whose gap may be several eV too narrow.", "r²SCAN+U can choose the wrong magnetic order, or give one to a crystal that really has none.", "With a U, an order of the d orbitals can distort a crystal far more than it really does."], "caution": "The crystal's structure or ground state is in some doubt; see the notes after the results.", "structure": {"cell": {"a": 12.172, "b": 7.33, "c": 6.726, "beta": 122.23}, "sites": [["Ag", "2a", 0, 0, 0], ["Ba", "4i", 0.3675, 0, 0.1563], ["Co", "2c", 0, 0, 0.5], ["Co", "4f", 0.25, 0.25, 0.5], ["F", "4i", 0.1578, 0, 0.7674], ["F", "4i", 0.3325, 0, 0.5492], ["F", "8j", 0.0534, 0.1959, 0.3715], ["F", "8j", 0.1883, 0.2183, 0.1546]], "relaxed_in": "r²SCAN+U (U = 2.3 eV on Co)", "starting_structure": "a calculated one from the Alexandria database"}, "values": {"curie_temperature_K": 25, "mean_field_temperature_K": 57, "curie_weiss_temperature_K": -76, "model_keeps_the_order": true, "magnon_bandwidth_meV": 12, "spin_wave_stiffness_meV_Å2": 59, "exchange_stiffness_pJ_per_m": 0.19, "mean_spins_with_what_they_induce_μB": {"Co2": 3.0, "Co1": 4.0}, "chief_couplings": [{"pair": "Co2–Co1", "distance_Å": 3.55, "neighbours": 2, "spins": "opposed", "J_meV": -5.48}, {"pair": "Co2–Co1", "distance_Å": 6.0, "neighbours": 2, "spins": "opposed", "J_meV": -0.13}, {"pair": "Co2–Co1", "distance_Å": 6.28, "neighbours": 2, "spins": "opposed", "J_meV": -0.43}, {"pair": "Co2–Co2", "distance_Å": 3.66, "neighbours": 2, "spins": "parallel", "J_meV": -2.46}, {"pair": "Co2–Co2", "distance_Å": 6.09, "neighbours": 2, "spins": "parallel", "J_meV": -0.04}, {"pair": "Co2–Co2", "distance_Å": 6.21, "neighbours": 2, "spins": "parallel", "J_meV": -0.01}]}, "ground_state": {"method": "r²SCAN+U", "program": "dft", "energy_above_hull_meV_per_atom": 51, "magnetic_order": "ferrimagnetic", "kind_of_order_is_decided_in_this_method": false}, "notes_on_the_results": {"notes": ["They are fitted to E = −Σ J e·e over pairs of unit vectors, so a positive J favours parallel spins. There are 7 couplings, out to 6.7 Å, which take in those of longer bonds. Of the couplings, 1 is too small to tell from none, and taken as none. The fit has no separate term for one bond within that reach, at 6.73 Å, so its coupling is either missing or taken in by others. The fit misses the energies by 0.01 meV per spin, where those energies span 16 meV per spin.", "All of one atom's couplings add up to: Co2 +7.04, Co1 +24.1 meV. In such a sum each counts as positive where it favours this order. In the model, parallel spins lie 16 meV per spin above this order, with the structure held.", "In the model this order is stable against every small turn, so no spiral, canting or other order lies lower.", "The magnons are from linear spin-wave theory without anisotropy. Their stiffness is the geometric mean of three principal values that run from 16 to 210 meV Å².", "With the same couplings, quantum spins that all had one S would have mean-field and Curie–Weiss temperatures (S + 1)/S times as large as these classical ones. But the model's moments differ in size, and if the real spins do too, no such factor holds.", "The remaining notes are on the crystal's structure and ground state.", "The crystal's relaxation moved far from the starting structure.", "The crystal's relaxation began in space group R-3m with 18 atoms in the primitive cell, and didn't keep that symmetry.", "The magnetic order is undecided, since the lowest states are too close to rank with confidence."]}, "run_times": {"this_property": ["r²SCAN+U single point, 15 runs (spin-polarised): from 11 s (18 atoms, 72 k-points) to 66 s (36 atoms, 36 k-points) on 16 vCPUs (AMD EPYC), summing to 9.4 min.", "UppASD, classical Heisenberg Monte Carlo temperature scan with the model's ground state and spin waves (3 spins and 18 couplings per cell, supercells of some thousands of spins): 27 s on 16 vCPUs (AMD EPYC).", "Together these used 2.6 vCPU-hours."]}}